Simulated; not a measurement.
{"formula": "Ni", "space_group": "Fm-3m", "property": "the elastic constants, and the bulk, shear and Young's moduli", "method": {"name": "small strains, starting from the crystal as relaxed in revTPSS", "program": "VASP 6.6.1", "run_in": "revTPSS", "as_run": ["VASP strained the relaxed crystal, in revTPSS."], "in_general": "The cell is strained slightly along each independent direction, its atoms are relaxed, and the elastic constants are read from the stresses, in the ground state's own method and magnetic order. The moduli are Hill's means for a dense polycrystal at 0 K. They say how a perfect crystal gives at first, and nothing of when it yields or breaks. Our DFT code, VASP or ABINIT gives the forces and stresses, and our own scripts fit the constants to them. Outside our DFT code they also relax the atoms, and they correct VASP's stress for its cutoff."}, "notes": ["VASP strained the relaxed crystal, in revTPSS."], "caution": "Some of these results are doubtful; see the notes after them.", "structure": {"cell": {"a": 3.458}, "sites": [["Ni", "4a", 0, 0, 0]], "relaxed_in": "revTPSS", "starting_structure": "a measured one from the Crystallography Open Database"}, "values": {"bulk_modulus_in_GPa": null, "shear_modulus_in_GPa": null, "Young's_modulus_in_GPa": null}, "notes_on_the_results": {"notes": ["Stiffness: no reliable result. A strained cell lies 5.0 meV per atom lower than it would if its stress were linear in the strain, so the stresses give no reliable elastic constants. That can happen where a strain lets an open shell's orbitals or spins settle into another state, or where the crystal is near an instability.", "A linear fit to the stresses all the same gives, in GPa, C₁₁ = 338, C₁₂ = 192, C₄₄ = 164 (atoms relaxed under strains of about 2%). Hill's mean of those gives a bulk modulus of 241 GPa and a shear modulus of 118 GPa. These numbers may be far off, and don't count as results."]}, "run_times": {"this_calculation": ["The learned potential PET-OMat, finite-difference Hessian to precondition DFT's relaxation, 3 runs (1 atom): 1 s each on 4 vCPUs (AMD EPYC), summing to 3 s.", "VASP, revTPSS relaxation in a fixed cell for the elastic constants, 3 runs (1 atom, 33×33×33 k-mesh, spin-polarised, 1 step): 56 s to 10 min each on 16 vCPUs, summing to 20 min.", "Together these used 5.3 vCPU-hours."]}}